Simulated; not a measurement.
{"series": "the step H in the O vacancy → the vacancy + H on a nearby anion, in a cell of charge +1, at the O vacancy of amorphous InGa₃Zn₂O₈ in a stack of amorphous HfO₂ on amorphous InGa₃Zn₂O₈, by its depth at interface 1, amorphous InGa₃Zn₂O₈ under amorphous HfO₂", "what_changes": "its depth, and with it the local bonds and strain, which differ from site to site", "about": "These values are gathered from the members' own records, and the series may have further members that aren't given here. A pair of members is compared in the methods that have both. The methods disagree on it if two put it in opposite orders, each by more than any stated margin, and it's otherwise too close to tell if one is within that margin. Signs are counted likewise. A percentage is null where the mean size is within the margin. Agreement between methods doesn't show that they're right.", "quantities": [{"quantity": "the barrier from the start, in eV", "methods_and_checks": ["Plane-wave PAW DFT, with waves that fade out about a cutoff of 510 eV and end at 561, the one k-point (¼, ¼, ¼) and 0.01 eV of Gaussian smearing. A learned potential proposed each route, and r²SCAN and HSE06 each relaxed its ends and its elastic band, unless a member's note says otherwise. The other hybrids are single points on HSE06's path, and the other functionals on r²SCAN's. Each member has its own lowest route, so the partner atoms can differ, as well as what the series changes. A route has a start and an end. Each is this route's own local minimum, with the reactants or the products side by side, and their lowest form can lie well under it. Against 10 measured activation energies of H₂'s reaction with dangling bonds and of the H's loss, with zero-point terms, HSE06 was 0.35 eV off on average (16% of their size). That missed our marks, but beat predicting no change between like cases. The others' mean misses were: HISS 0.36 eV (17%), r²SCAN 0.39 eV (18%). At the Si and Ge of a channel, its barriers counted from H₂ in the gas were on average 0.33 eV too low (21%), and its energies to free an H atom 0.48 eV too high (18%). Some of the measured barriers count from H₂ dissolved in the oxide, which could move that first error by 0.1 eV (6%) either way. Those are all in Si, SiGe, SiC or SiO₂, and no other material's, passivant's or step's energy was checked."], "members": [{"member": "at a depth of 0.7 Å (O257, which was bonded to one Ga, one Hf and one Zn)", "HSE06": 0.85, "HISS": 1.04, "r²SCAN": 0.81}, {"member": "at a depth of 1.4 Å (O213, which was bonded to two Ga and one Hf)", "note": "The two paths differ in whether Zn58–O63 and Hf171–O255 change, so some of the functionals' spread may come from that.", "HSE06": 0.74, "HISS": 1.01, "r²SCAN": 0.77}, {"member": "at a depth of 2.5 Å (O227, which was bonded to two Ga and one In)", "HSE06": 0.78, "HISS": 1.0, "r²SCAN": 0.75}, {"member": "at a depth of 6.3 Å (O65, which was bonded to two Ga and one In)", "note": "In r²SCAN another route's end, with the products placed otherwise, lies 0.33 eV under this one's, so the barrier from there is that much higher. The two paths differ in whether Ga14–O115, Ga19–O121 and Ga14–O121 change, so some of the functionals' spread may come from that.", "HSE06": 1.13, "HISS": 1.36, "r²SCAN": 1.07}], "agreement": {"margin": 0.05, "all methods": {"on_each_member's_sign": {"agree": 4, "disagree": 0}, "on_each_pair's_order": {"agree": 3, "disagree": 0, "too_close_to_tell": 3}}, "HISS against HSE06": {"on_each_member's_sign": {"agree": 4, "disagree": 0}, "on_each_pair's_order": {"agree": 3, "disagree": 0, "too_close_to_tell": 3}, "mean_difference": 0.228, "mean_absolute_difference_as_percent_of_the_mean_size": 26.0, "mean_absolute_difference_in_changes_between_members_as_percent_of_their_mean_size": 20.2}, "r²SCAN against HSE06": {"on_each_member's_sign": {"agree": 4, "disagree": 0}, "on_each_pair's_order": {"agree": 4, "disagree": 0, "too_close_to_tell": 2}, "mean_difference": -0.025, "mean_absolute_difference_as_percent_of_the_mean_size": 4.6, "mean_absolute_difference_in_changes_between_members_as_percent_of_their_mean_size": 22.6}}}, {"quantity": "the reverse barrier, in eV", "methods_and_checks": ["Plane-wave PAW DFT, with waves that fade out about a cutoff of 510 eV and end at 561, the one k-point (¼, ¼, ¼) and 0.01 eV of Gaussian smearing. A learned potential proposed each route, and r²SCAN and HSE06 each relaxed its ends and its elastic band, unless a member's note says otherwise. The other hybrids are single points on HSE06's path, and the other functionals on r²SCAN's. Each member has its own lowest route, so the partner atoms can differ, as well as what the series changes. A route has a start and an end. Each is this route's own local minimum, with the reactants or the products side by side, and their lowest form can lie well under it. Against 10 measured activation energies of H₂'s reaction with dangling bonds and of the H's loss, with zero-point terms, HSE06 was 0.35 eV off on average (16% of their size). That missed our marks, but beat predicting no change between like cases. The others' mean misses were: HISS 0.36 eV (17%), r²SCAN 0.39 eV (18%). At the Si and Ge of a channel, its barriers counted from H₂ in the gas were on average 0.33 eV too low (21%), and its energies to free an H atom 0.48 eV too high (18%). Some of the measured barriers count from H₂ dissolved in the oxide, which could move that first error by 0.1 eV (6%) either way. Those are all in Si, SiGe, SiC or SiO₂, and no other material's, passivant's or step's energy was checked."], "members": [{"member": "at a depth of 0.7 Å (O257, which was bonded to one Ga, one Hf and one Zn)", "HSE06": 1.18, "HISS": 1.32, "r²SCAN": 1.09}, {"member": "at a depth of 1.4 Å (O213, which was bonded to two Ga and one Hf)", "note": "The two paths differ in whether Zn58–O63 and Hf171–O255 change, so some of the functionals' spread may come from that.", "HSE06": 1.36, "HISS": 1.47, "r²SCAN": 1.32}, {"member": "at a depth of 2.5 Å (O227, which was bonded to two Ga and one In)", "HSE06": 0.82, "HISS": 0.87, "r²SCAN": 0.72}, {"member": "at a depth of 6.3 Å (O65, which was bonded to two Ga and one In)", "note": "In r²SCAN another route's end, with the products placed otherwise, lies 0.33 eV under this one's, so the barrier from there is that much higher. The two paths differ in whether Ga14–O115, Ga19–O121 and Ga14–O121 change, so some of the functionals' spread may come from that.", "HSE06": 1.11, "HISS": 1.28, "r²SCAN": 0.96}], "agreement": {"margin": 0.05, "all methods": {"on_each_member's_sign": {"agree": 4, "disagree": 0}, "on_each_pair's_order": {"agree": 5, "disagree": 0, "too_close_to_tell": 1}}, "HISS against HSE06": {"on_each_member's_sign": {"agree": 4, "disagree": 0}, "on_each_pair's_order": {"agree": 5, "disagree": 0, "too_close_to_tell": 1}, "mean_difference": 0.117, "mean_absolute_difference_as_percent_of_the_mean_size": 10.5, "mean_absolute_difference_in_changes_between_members_as_percent_of_their_mean_size": 23.1}, "r²SCAN against HSE06": {"on_each_member's_sign": {"agree": 4, "disagree": 0}, "on_each_pair's_order": {"agree": 6, "disagree": 0}, "mean_difference": -0.095, "mean_absolute_difference_as_percent_of_the_mean_size": 8.5, "mean_absolute_difference_in_changes_between_members_as_percent_of_their_mean_size": 20.1}}}, {"quantity": "the reaction energy, in eV", "methods_and_checks": ["Plane-wave PAW DFT, with waves that fade out about a cutoff of 510 eV and end at 561, the one k-point (¼, ¼, ¼) and 0.01 eV of Gaussian smearing. A learned potential proposed each route, and r²SCAN and HSE06 each relaxed its ends and its elastic band, unless a member's note says otherwise. The other hybrids are single points on HSE06's path, and the other functionals on r²SCAN's. Each member has its own lowest route, so the partner atoms can differ, as well as what the series changes. A route has a start and an end. Each is this route's own local minimum, with the reactants or the products side by side, and their lowest form can lie well under it. Against 10 measured activation energies of H₂'s reaction with dangling bonds and of the H's loss, with zero-point terms, HSE06 was 0.35 eV off on average (16% of their size). That missed our marks, but beat predicting no change between like cases. The others' mean misses were: HISS 0.36 eV (17%), r²SCAN 0.39 eV (18%). At the Si and Ge of a channel, its barriers counted from H₂ in the gas were on average 0.33 eV too low (21%), and its energies to free an H atom 0.48 eV too high (18%). Some of the measured barriers count from H₂ dissolved in the oxide, which could move that first error by 0.1 eV (6%) either way. Those are all in Si, SiGe, SiC or SiO₂, and no other material's, passivant's or step's energy was checked."], "members": [{"member": "at a depth of 0.7 Å (O257, which was bonded to one Ga, one Hf and one Zn)", "HSE06": -0.34, "HISS": -0.28, "r²SCAN": -0.29}, {"member": "at a depth of 1.4 Å (O213, which was bonded to two Ga and one Hf)", "note": "The two paths differ in whether Zn58–O63 and Hf171–O255 change, so some of the functionals' spread may come from that.", "HSE06": -0.62, "HISS": -0.46, "r²SCAN": -0.55}, {"member": "at a depth of 2.5 Å (O227, which was bonded to two Ga and one In)", "HSE06": -0.04, "HISS": 0.13, "r²SCAN": 0.03}, {"member": "at a depth of 6.3 Å (O65, which was bonded to two Ga and one In)", "note": "In r²SCAN another route's end, with the products placed otherwise, lies 0.33 eV under this one's, so the barrier from there is that much higher. The two paths differ in whether Ga14–O115, Ga19–O121 and Ga14–O121 change, so some of the functionals' spread may come from that.", "HSE06": 0.02, "HISS": 0.08, "r²SCAN": 0.11}], "agreement": {"margin": 0.05, "all methods": {"on_each_member's_sign": {"agree": 2, "disagree": 0, "too_close_to_tell": 2}, "on_each_pair's_order": {"agree": 5, "disagree": 0, "too_close_to_tell": 1}}, "HISS against HSE06": {"on_each_member's_sign": {"agree": 2, "disagree": 0, "too_close_to_tell": 2}, "on_each_pair's_order": {"agree": 5, "disagree": 0, "too_close_to_tell": 1}, "mean_difference": 0.112, "mean_absolute_difference_as_percent_of_the_mean_size": 44.1, "mean_absolute_difference_in_changes_between_members_as_percent_of_their_mean_size": 19.4}, "r²SCAN against HSE06": {"on_each_member's_sign": {"agree": 2, "disagree": 0, "too_close_to_tell": 2}, "on_each_pair's_order": {"agree": 6, "disagree": 0}, "mean_difference": 0.07, "mean_absolute_difference_as_percent_of_the_mean_size": 27.5, "mean_absolute_difference_in_changes_between_members_as_percent_of_their_mean_size": 5.4}}}]}